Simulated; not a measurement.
{"formula": "Y2Pd4Pt2B", "space_group": "I4/mmm", "property": "Bader charges", "method": {"name": "r²SCAN, with Bader's analysis of the density", "program": "our DFT code", "known_error": "In our tests on over 100 crystals, our DFT code's and VASP's mean charges of an element differed by 0.01 e in the median, and by about 0.3 e at most, in perchlorates, where our DFT code's match a calculation with all the electrons."}, "notes": ["A Bader charge is not an oxidation state: in a salt it's usually smaller, and in an alloy it also counts how the atoms share the space.", "Our own script averages the atoms' charges, and gives any maximum of the density on a bond between two like atoms of a non-metal or metalloid to those atoms.", "Electrons between the atoms, as in an electride, count as an atom's unless the density has a maximum there.", "The values leave out spin–orbit coupling."], "values": {"mean_charges_e": {"Y": 1.82, "Pd": -0.49, "Pt": -0.97, "B": 0.27}, "mean_basin_volumes_Å3": {"Y": 13.3, "Pd": 17.8, "Pt": 20.9, "B": 6.2}}, "structure": {"cell": {"a": 5.921, "c": 8.332}, "sites": [["Y", "4d", 0, 0.5, 0.25], ["Pd", "8h", 0.2595, 0.2595, 0], ["Pt", "4e", 0, 0, 0.2506], ["B", "2a", 0, 0, 0]], "relaxed_in": "r²SCAN", "starting_structure": "a calculated one from the Alexandria database"}, "ground_state": {"method": "r²SCAN", "program": "our DFT code", "energy_above_hull_meV_per_atom": 0, "magnetic_order": "none"}, "run_times": {"this_property": ["Our DFT code, r²SCAN single point with Bader charges (9 atoms, 600 k-points): 27 s on 4 vCPUs (AMD EPYC)."]}}